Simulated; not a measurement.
{"formula": "C10H2F6", "space_group": "P2_1/c", "property": "relaxed structure and formation energy", "method": {"name": "r²SCAN+rVV10", "program": "dft", "known_error": "On molecular and organic crystals with hydrogen in our tests, none with a Hubbard U, it put 14 formation energies 0.1 eV per atom below their measured enthalpies, and made volumes 5% too small, on average. Its competing phases and elements may have used any of our builds. Put on one zero, their energies agreed within 0.13 meV per atom in nine of ten, but about one magnetic run in fifty ended in another state."}, "notes": ["A learned potential took the relaxation's first steps, and DFT finished it. No distortion of lower symmetry was looked for, except any that an order of spins or orbitals brings, so the crystal may be unstable against one.", "The hull is built from a list of measured and predicted phases of these elements, in the same method. Most of those were relaxed by a learned potential and then loosely by DFT, which in a few left the potential's cell as it was.", "The cohesive energy is relative to free atoms, and not to free molecules.", "An organic compound can lie far above the hull and still keep, since its bonds change only over high barriers.", "The groups are judged by their atoms' distances, and leave out bonds to metals.", "A label such as C1 counts that element's sites, in the structure's order.", "The formation energy is relative to graphite, H₂ molecules and F₂ molecules.", "Our list of phases has no other structure of this formula, so none was compared.", "In a crystal of molecules, the gap in r²SCAN+rVV10 was typically 35 to 45% narrower than by G₀W₀ in our tests."], "values": {"formation_energy_eV_per_atom": -0.637, "energy_above_hull_meV_per_atom": 301, "cohesive_energy_eV_per_atom": 5.48, "band_gap_eV": 2.76, "gap_is_direct": false, "least_direct_gap_eV": 2.77, "density_g_per_cm3": 2.07, "volume_Å3_per_atom": 10.52, "magnetic_order": "none", "covalent_groups_of_non_metals_per_formula_unit": {"C10H2F6": 1}, "dimensions_of_bonding": 0, "is_polar": false, "nearest_neighbours_Å": {"C–H": 1.08, "C–F": 1.33, "C–C": 1.36}, "neighbours": {"C1, C3, C5, C6, C9 and C10": "1 F at 1.33 to 1.34 Å and 2 C at 1.36 to 1.41 Å", "C2 and C8": "1 H at 1.08 Å and 2 C at 1.36 to 1.40 Å (C–C–C 118°)", "C4 and C7": "3 C at 1.41 to 1.44 Å", "H1 and H2": "1 C at 1.08 Å", "F1, F2, F3, F4, F5 and F6": "1 C at 1.33 to 1.34 Å"}, "lowest_mixture_of_other_formulas": [{"formula": "C", "share_of_atoms": 0.5}, {"formula": "CF4", "space_group": "C2/c", "share_of_atoms": 0.278, "formation_energy_eV_per_atom": -2.036, "structure_is_from": "the Materials Project"}, {"formula": "HF", "space_group": "Cmc2_1", "share_of_atoms": 0.222, "formation_energy_eV_per_atom": -1.678, "structure_is_from": "our own calculations"}], "energy_above_that_mixture_meV_per_atom": 301}, "structure": {"cell": {"a": 7.642, "b": 13.367, "c": 7.687, "beta": 105.3}, "sites": [["C", "4e", 0.007, 0.1703, 0.341], ["C", "4e", 0.0245, 0.1506, 0.885], ["C", "4e", 0.0611, 0.7356, 0.7041], ["C", "4e", 0.167, 0.1558, 0.4806], ["C", "4e", 0.1802, 0.1633, 0.0193], ["C", "4e", 0.2444, 0.0613, 0.5352], ["C", "4e", 0.2575, 0.2421, 0.5747], ["C", "4e", 0.3947, 0.0482, 0.6761], ["C", "4e", 0.4141, 0.2273, 0.7177], ["C", "4e", 0.4777, 0.1329, 0.7678], ["H", "4e", 0.0318, 0.577, 0.6513], ["H", "4e", 0.4474, 0.5257, 0.2165], ["F", "4e", 0.0803, 0.5926, 0.2528], ["F", "4e", 0.1675, 0.5203, 0.9451], ["F", "4e", 0.2112, 0.725, 0.8385], ["F", "4e", 0.2608, 0.0811, 0.1054], ["F", "4e", 0.3778, 0.6221, 0.5914], ["F", "4e", 0.5032, 0.1949, 0.3102]], "relaxed_in": "r²SCAN+rVV10", "before_relaxation": {"source": "a measured one from the Crystallography Open Database", "space_group": "P2_1/c", "cell": {"a": 7.768, "b": 13.531, "c": 7.984, "beta": 106.43}, "sites": [["C", "4e", 0.0104, 0.1705, 0.3406], ["C", "4e", 0.027, 0.1523, 0.8824], ["C", "4e", 0.0568, 0.7366, 0.7053], ["C", "4e", 0.1682, 0.1565, 0.4802], ["C", "4e", 0.1792, 0.1645, 0.0166], ["C", "4e", 0.245, 0.0626, 0.5354], ["C", "4e", 0.2561, 0.2414, 0.5722], ["C", "4e", 0.393, 0.0498, 0.6739], ["C", "4e", 0.411, 0.2272, 0.7146], ["C", "4e", 0.4747, 0.1341, 0.7638], ["H", "4e", 0.0209, 0.5884, 0.6507], ["H", "4e", 0.4394, 0.5143, 0.2085], ["F", "4e", 0.0754, 0.593, 0.2512], ["F", "4e", 0.1683, 0.5185, 0.9467], ["F", "4e", 0.2048, 0.726, 0.8394], ["F", "4e", 0.259, 0.0832, 0.1023], ["F", "4e", 0.3812, 0.6233, 0.5978], ["F", "4e", 0.4981, 0.1952, 0.3055]]}}, "measured": ["Measured at 150 K: a = 7.768 Å, b = 13.531 Å, c = 7.984 Å and β = 106.43° (Loader et al., CrystEngComm, 2014; COD 7218148). The relaxed volume is 5.9% smaller. In the measured cell, the relaxed fractional coordinates put every atom but H within 0.06 Å of its measured place, and every H within 0.18 Å. A measured place of H is often rough, above all where it was found with X-rays, which hardly see H and put it too near the atom that it is bonded to."], "notes_on_the_results": {"notes": ["Its volume ends 6% smaller than in the measured structure from which it began. The calculation leaves out thermal and zero-point expansion.", "The strongest bonds, judged by their lengths, form separate C₁₀H₂F₆ groups, and the shortest contact between those is H–F at 2.31 Å. Between atoms other than H it is F–F at 2.79 Å.", "No moments survive from a start with parallel spins.", "The band gap is indirect, from Γ to the zone-boundary point k = (0.5, 0, 0). The least direct gap lies at Γ. Here k is in the reciprocal axes of the conventional cell."]}, "run_times": {"relaxation_and_ground_state": ["The learned potential PET-MAD, first guess at the structure, which DFT may not use (72 atoms): 22 s on 4 vCPUs (Intel Xeon).", "r²SCAN+rVV10 single point (72 atoms, 12 k-points, spin-polarised): 22 s on 16 vCPUs (Intel Xeon).", "r²SCAN+rVV10 relaxation, 3 runs (72 atoms): from 22 s (12 k-points, 2 steps) to 59 s (12 k-points, 13 steps) on 16 vCPUs (Intel Xeon), summing to 1.8 min.", "r²SCAN+rVV10 single point with band energies, 2 runs (72 atoms, 12 k-points): 28 s (bands at 21 k-points) and 40 s (bands at 81 k-points) on 16 vCPUs (Intel Xeon).", "Together these used 53 vCPU-minutes."]}}